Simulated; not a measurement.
{"formula": "Ir2CrAl", "space_group": "I4/mmm", "property": "magnetocrystalline anisotropy and orbital moments", "method": {"name": "r²SCAN with spin–orbit coupling, in the projected form, by second variation, summed by tetrahedra", "program": "dft", "known_error": "On 20 ferromagnetic metals in our tests, given their measured structures and orders, it had the measured easy direction for 16 and the anisotropy constant within a factor of two for 10, but another order can reverse its sign. r²SCAN has no unique form for spins that can tilt. On 60 random magnets with small cells, in the DFT code but with smearing, older PAW data and coarser k-meshes, the spin–orbit part in its multicollinear form, which we trust less, differed from the projected form's by a median of 21%, and had the other sign for 6. In the projected form, second variation came within 10% of self-consistent runs for 56 of the 58 of those that had both."}, "notes": ["In the calculated order, spins are opposed in half of the Cr–Cr pairs at 4.05 Å and in half at 4.39 Å. The real crystal's pattern can be another.", "With so heavy an element, second variation can be a third off a self-consistent result.", "The anisotropy is for 0 K, and includes the dipolar energy. We haven't tested the orbital moments against measurements.", "The remaining notes are on the crystal's structure and ground state.", "r²SCAN puts the magnetic metals Cr, Fe and Co too low in energy beside many of their compounds, so one that has been made can seem unstable, most of all where that element is among its competing phases.", "r²SCAN can give a metal moments that are too large, or that the real one lacks, and can choose the wrong order."], "values": {"anisotropy_constant_MJ_per_m3": 3.91, "anisotropy_energy_meV_per_magnetic_atom": 1.3, "easy_axis": "[0 1 0.15]", "hard_axis": "[0 −0.41 1]", "direction_is_clear_of_the_k_point_error": true, "orbital_moments_μB": {"spins along [0 1 0.15]": {"Cr": 0.066}, "spins along a": {"Cr": 0.068}}}, "structure": {"cell": {"a": 4.05, "c": 6.653}, "sites": [["Ir", "4d", 0, 0.5, 0.25], ["Cr", "2a", 0, 0, 0], ["Al", "2b", 0, 0, 0.5]], "relaxed_in": "r²SCAN", "starting_structure": "a calculated one from the Alexandria database"}, "ground_state": {"method": "r²SCAN", "program": "dft", "energy_above_hull_meV_per_atom": 23, "magnetic_order": "antiferromagnetic"}, "notes_on_the_results": {"notes": ["Spin–orbit coupling is added to the collinear state by second variation. In r²SCAN the spin moments within atomic spheres are Cr ±2.45 μB.", "The easiest direction is [0 1 0.15]. Spins along a cost 1.33 meV per magnetic atom more, and along [0 −0.41 1], the hardest, 3.42. The barrier between the first two is K = 3.91 MJ/m³, to within about 0.12 from the k-points and how they are summed. The order has less symmetry than the crystal, and this is for the domain whose spins are reversed by the shortest step along b and kept by that along a.", "In meV per magnetic atom, the energy along a less that along [0 1 0.15] is made of +1.40 from spin–orbit coupling in second variation with smearing, −0.05 from removing the smearing and −0.02 from the dipolar fields between the atoms (without a sample's shape). Half the change in each element's spin–orbit energy is Ir +1.23, Cr +0.06, Al +0.00. That splits what two elements cause together equally between them, and would add up to the first part if second order were exact.", "Orbital moments are means over a site's atoms, projected on orthogonalised (Löwdin) atomic orbitals, in second variation, and positive where parallel to the atom's spin.", "The dipolar part is summed over the spin density of the run without spin–orbit coupling. It leaves out each atom's field on itself, taking an atom to be all the points that lie nearest to it.", "In its projected form, r²SCAN sees the spin density only along the direction that is being tested, so a tilt of the spins away from that direction has no exchange field.", "The finest k-mesh has 3,000 points. The directions' energies are summed on it by tetrahedra, which have no smearing but converge more slowly with the k-mesh. The density, the spin and orbital moments and the elements' shares have a Gaussian smearing of 0.1 eV. The PAW data and the cutoff, of 627 eV, are the defaults of the DFT code."]}, "run_times": {"this_property": ["r²SCAN single point (8 atoms, 375 k-points, spin-polarised): 35 s on 4 vCPUs (Intel Xeon).", "NumPy and SciPy, dipolar sum over the spin density: 4 s on 4 vCPUs (Intel Xeon).", "r²SCAN single point with force-theorem magnetic anisotropy, continued from the converged state (8 atoms, 375 k-points, 3,000-point k-mesh for the non-self-consistent bands, spin-polarised): 5.3 min on 4 vCPUs (Intel Xeon).", "Together these used 24 vCPU-minutes."]}}